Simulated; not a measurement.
{"formula": "Ca2Zn4InAl3", "space_group": "P-4m2", "property": "electric field gradients and quadrupole couplings", "method": {"name": "r²SCAN", "program": "dft", "known_error": "In our tests on 74 crystals, 83 quadrupole couplings of various elements lay typically 10% from the measured ones, and within 25% four times in five, though small ones can be far off."}, "notes": ["The gradients are for atoms at rest. Vzz is the tensor's principal value of largest size. A coupling is the size of eQVzz/h, for the isotope's tabulated quadrupole moment Q (Stone, IAEA, INDC(NDS)-0833, 2021). A site's number counts its element's sites in the structure's order.", "Spin–orbit coupling is left out, which can move the gradients at and beside In. In our tests it moved some heavy elements' by next to nothing, and Bi's in Bi₂Se₃ by over half."], "caution": "Some of these results are doubtful; see the notes after them.", "values": {"sites": {"Ca": {"Vzz_1e21_V_per_m2": 1.17, "asymmetry": 0.14, "isotope": "43Ca", "quadrupole_coupling_size_MHz": 1.15, "highest_NQR_line_MHz": 0.246}, "Zn1": {"Vzz_1e21_V_per_m2": -2.39, "asymmetry": 0.0, "isotope": "67Zn", "quadrupole_coupling_size_MHz": 7.06, "highest_NQR_line_MHz": 2.12}, "Zn2": {"Vzz_1e21_V_per_m2": -2.36, "asymmetry": 0.0, "isotope": "67Zn", "quadrupole_coupling_size_MHz": 6.96, "highest_NQR_line_MHz": 2.09}, "Zn3": {"Vzz_1e21_V_per_m2": -2.69, "asymmetry": 0.18, "isotope": "67Zn", "quadrupole_coupling_size_MHz": 7.95, "highest_NQR_line_MHz": 2.37}, "In": {"Vzz_1e21_V_per_m2": -3.89, "asymmetry": 0.0, "isotope": "115In", "quadrupole_coupling_size_MHz": 72.6, "highest_NQR_line_MHz": 12.1}, "Al1": {"Vzz_1e21_V_per_m2": -1.16, "asymmetry": 0.0, "Vzz_axis": "along c", "isotope": "27Al", "quadrupole_coupling_size_MHz": 4.1, "highest_NQR_line_MHz": 1.23}, "Al2": {"Vzz_1e21_V_per_m2": -0.66, "asymmetry": 0.02, "Vzz_axis": "along c (towards a neighbouring Zn)", "isotope": "27Al", "quadrupole_coupling_size_MHz": 2.34, "highest_NQR_line_MHz": 0.703}}}, "structure": {"cell": {"a": 4.243, "c": 11.145}, "sites": [["Ca", "2g", 0, 0.5, 0.2407], ["Zn", "1a", 0, 0, 0], ["Zn", "1b", 0.5, 0.5, 0], ["Zn", "2g", 0, 0.5, 0.6481], ["In", "1c", 0.5, 0.5, 0.5], ["Al", "1d", 0, 0, 0.5], ["Al", "2g", 0, 0.5, 0.8704]], "relaxed_in": "r²SCAN", "starting_structure": "a calculated one from the Alexandria database"}, "ground_state": {"method": "r²SCAN", "program": "dft", "energy_above_hull_meV_per_atom": 63, "magnetic_order": "none"}, "notes_on_the_results": {"notes": ["By Löwdin's projections, Al1's p orbital along the axis of Vzz holds 1.05 electrons, and the two across it 0.79 each on average; Al2's p orbital along the axis of Vzz holds 1.06 electrons, and the two across it 1.03 each on average. These counts move charge from anions to cations, so they compare only between sites with like neighbours, and to about 0.03 electron. In our tests such counts followed large changes of a gradient, but not always those of about 10%.", "At Ca, Zn1, Zn2, Zn3 and In, a coarser mesh of k-points may change the gradient by up to a quarter, or by 0.04 × 10²¹ V/m² where it is small."]}, "run_times": {"this_property": ["r²SCAN single point with electric field gradients, 2 runs (10 atoms): 11 s (968 k-points) and 19 s (1,960 k-points) on 16 vCPUs (AMD EPYC).", "r²SCAN single point (10 atoms, 432 k-points): 30 s on 4 vCPUs (AMD EPYC).", "Together these used 10 vCPU-minutes."]}}